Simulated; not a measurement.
{"formula": "TlYI4", "space_group": "C2/m", "property": "relaxed structure and formation energy", "method": {"name": "r²SCAN+rVV10", "program": "our DFT code", "known_error": "On layered crystals in our tests, it missed measured formation enthalpies by 0.08 eV per atom and volumes by 1.9% on average. Its competing phases and elements may have used any of our builds. Put on one zero, their energies agreed within 0.13 meV per atom in nine of ten, but about one magnetic run in fifty ended in another state."}, "notes": ["A learned potential took the relaxation's first steps, and DFT finished it. No distortion of lower symmetry was looked for, except any that an order of spins or orbitals brings, so the crystal may be unstable against one.", "The values with spin–orbit coupling rest on a further run, with no atom moved. All the others leave it out. In our tests on six compounds, our DFT code and VASP differed by 0.01 eV per atom on average in the coupling's effect on the formation energy.", "The hull is built from a list of measured and predicted phases of these elements, in the same method. Most of those were relaxed by a learned potential and then loosely by DFT, which in a few left the potential's cell as it was.", "In our tests the cohesive energies of 22 transition metals missed by 0.4 eV per atom on average, and a compound carries its elements' errors in proportion.", "Without spin–orbit coupling, which lowers free atoms of Tl, Pb, Bi and Po, the cohesive energy is too high.", "A label such as I1 counts that element's sites, in the structure's order.", "Our list of phases has no other structure of this formula, so none was compared.", "The gap of a halide in r²SCAN+rVV10 is typically 25 to 35% too narrow, by our tests.", "With spin–orbit coupling a gap in r²SCAN+rVV10 is usually too narrow, so it needn't be nearer the real one than the gap without."], "values": {"formation_energy_eV_per_atom": -1.291, "energy_above_hull_meV_per_atom": 43, "cohesive_energy_eV_per_atom": 3.38, "band_gap_eV": 1.99, "gap_is_direct": false, "least_direct_gap_eV": 2.23, "density_g_per_cm3": 5.17, "volume_Å3_per_atom": 42.85, "magnetic_order": "none", "formation_energy_with_spin_orbit_eV_per_atom": -1.25, "band_gap_with_spin_orbit_eV": 1.85, "least_direct_gap_with_spin_orbit_eV": 2.06, "dimensions_of_bonding": 2, "is_polar": false, "nearest_neighbours_Å": {"Y–I": 2.98, "Tl–I": 3.46}, "neighbours": {"Tl": "6 I (4 at 3.46 and 2 at 3.47 Å) [TlI₆ octahedron, angles 77 to 103°]", "Y": "6 I (2 at 2.98 and 4 at 3.07 Å) [YI₆ octahedron]", "I1": "2 Y at 3.07 Å (92° apart) and 1 Tl at 3.47 Å", "I2": "1 Y at 2.98 Å and 2 Tl at 3.46 Å"}, "lowest_mixture_of_other_formulas": [{"formula": "Tl2YI5", "space_group": "Pnma", "share_of_atoms": 0.667, "formation_energy_eV_per_atom": -1.189, "structure_is_from": "Alexandria"}, {"formula": "YI3", "space_group": "R-3", "share_of_atoms": 0.333, "formation_energy_eV_per_atom": -1.624, "structure_is_from": "the Materials Project"}], "energy_above_that_mixture_meV_per_atom": 43}, "structure": {"cell": {"a": 13.949, "b": 4.427, "c": 8.564, "beta": 103.54}, "sites": [["Tl", "2a", 0, 0, 0], ["Y", "2d", 0, 0.5, 0.5], ["I", "4i", 0.1259, 0, 0.4002], ["I", "4i", 0.3652, 0, 0.1732]], "relaxed_in": "r²SCAN+rVV10", "before_relaxation": {"source": "a calculated one from the Alexandria database", "space_group": "C2/m", "cell": {"a": 15.122, "b": 4.524, "c": 8.725, "beta": 102.39}, "sites": [["Tl", "2a", 0, 0, 0], ["Y", "2d", 0, 0.5, 0.5], ["I", "4i", 0.1171, 0, 0.4019], ["I", "4i", 0.3786, 0, 0.1804]]}}, "notes_on_the_results": {"notes": ["Through its 6 I, Tl shares edges with 2 Tl and 4 Y. Through its 6 I, Y shares edges with 4 Tl and 2 Y.", "The strongest bonds, judged by their lengths, form layers, and the shortest contact between those is I–I at 4.13 Å.", "The formation energy is relative to hcp Tl, hcp Y (ferromagnetic in r²SCAN+rVV10, unlike the real metal; the moments lower that metal by about 40 meV per Y atom) and solid I₂.", "No moments survive from a start with parallel spins.", "The band gap is indirect, from the zone-boundary point k = (0, 0, 0.5) to the zone-boundary point k = (1, 0, −0.5). The least direct gap lies at the zone-boundary point k = (0, 0, 0.5). Here k is in the reciprocal axes of the conventional cell."]}, "run_times": {"relaxation_and_ground_state": ["The learned potential PET-MAD, first guess at the structure, which DFT may not use (6 atoms): 13 s on 4 vCPUs (AMD EPYC).", "Our DFT code, r²SCAN+rVV10 single point, 2 runs (6 atoms): 11 s (36 k-points, spin-polarised) and 14 s (24 k-points) on 4 vCPUs (Intel Xeon).", "Our DFT code, r²SCAN+rVV10 relaxation (6 atoms, 36 k-points, 7 steps): 40 s on 4 vCPUs (Intel Xeon).", "Our DFT code, r²SCAN+rVV10 relaxation (6 atoms, 200 k-points, 2 steps): 8 s on 16 vCPUs (Intel Xeon).", "Our DFT code, r²SCAN+rVV10 single point with band energies (6 atoms, 36 k-points, bands at 99 k-points): 13 s on 16 vCPUs (Intel Xeon).", "Our DFT code, r²SCAN+rVV10 single point with band energies, 2 runs (6 atoms, 36 k-points): 12 s (bands at 10 k-points) and 14 s (bands at 50 k-points) on 4 vCPUs (Intel Xeon).", "Our DFT code, r²SCAN+rVV10+SOC single point with band energies, 2 runs (6 atoms, 24 k-points): 8 s (bands at 11 k-points) and 18 s (with a search for the band edges over many further k-points) on 16 vCPUs (Intel Xeon).", "Together these used 19 vCPU-minutes."]}}